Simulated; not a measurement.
{"material": "La₀.₅Bi₀.₅Ga₀.₅In₀.₅O₃/Sr₀.₅Pb₀.₅SnO₃ on K₀.₅Na₀.₅NbO₃(001)", "family": "junctions of perovskite oxides", "design": {"substrate": "K0.5Na0.5NbO3", "face": "001", "first": "La0.5Bi0.5Ga0.5In0.5O3", "second": "Sr0.5Pb0.5SnO3"}, "junction": "La₀.₅Bi₀.₅Ga₀.₅In₀.₅O₃/Sr₀.₅Pb₀.₅SnO₃ on K₀.₅Na₀.₅NbO₃(001)", "structure": "perovskite", "substrate": "K₀.₅Na₀.₅NbO₃", "face": "(001)", "method": {"program": "dft", "version": "0.2.0 for most permittivities and relaxations of superlattices", "settings": "PAW at 520 eV. Each layer is relaxed in r²SCAN as a strained bulk crystal. Its band edges are those of a dielectric-dependent hybrid, which is PBE0 with its share of exact exchange set once to the inverse of the layer's electronic permittivity in r²SCAN. r²SCAN adds the shifts from a finer k-mesh and from spin–orbit coupling. The potentials at the atoms of an r²SCAN superlattice line up the two layers, whose middles are held while the interfaces relax, and the barriers are the mean of its two interfaces'."}, "check_against_measurements": {"summary": "The barrier for holes was compared with five measured junctions (Schafranek et al., 2011; Treske et al., 2015; Baniecki et al., 2017; Kim et al., 2019; Hoffmann et al., 2026), which are too few for a verdict. Two of the five are photoemission values that their authors think 0.3 and 0.4 eV too small, and two more junctions were left out since laboratories disagree. Its mean error was 0.58 eV in a value, more than the measured values' mean size of 0.34 eV, and 0.43 eV in a change between two junctions, which beats predicting no change (0.73 eV) only through one of the five. Two barriers calculated as 1.1 eV were measured as 0.16 and 0.30 eV, and one calculated as −0.54 eV as 0.15 eV. HSE06, which hadn't been chosen beforehand, did better on the same five, with 0.37 eV in a value and 0.16 eV in a change. The barrier for electrons did worse than predicting no change, with a mean error of 1.2 eV on six junctions, whose values were derived from valence offsets and gaps, or from tunnelling fits that their authors call underestimates (Kim et al., 2017 and 2019; Cho et al., 2021). Alloys and the gaps are unchecked.", "properties": {"barrier for holes": {"bar": "missed, with too few cases, an error in a change of 0.43 eV, against a bar of 0.35 and 0.73 for predicting no change, and an error in a value of 0.58 eV, against a bar of 0.17", "least_change_taken_as_resolved": "0.75 eV"}}, "failed": {"barrier for electrons": "an error in a change of 0.83 eV, against a bar of 0.13 and 0.27 for predicting no change"}}, "warnings": "An alloy is one small ordered cell, the interfaces are undoped, and the atoms don't vibrate. Whether a layer could be grown, or would relax its strain, separate or take another structure, is untested. Each bulk layer keeps a centre of inversion, so a ferroelectric is calculated unpolarised. The superlattice's free planes can polarise. In five junctions with a titanate, barring their moves in the plane changed the r²SCAN line-up by up to 0.05 eV. Relaxed in the DFT code's r²SCAN, eleven alloys' lattice constants lay from 0.1% below to 0.8% above the interpolated ones, so an alloy's strains can be out by that much. Two B cations in equal amounts are in rock-salt order, whose gap may be far from a random alloy's. The layers share an AO plane at one interface and a BO₂ plane at the other, and the barriers are the mean of the two. Those planes leave no charge even where the cations' valences differ, so any electron gas is left out.", "definitions": "The barrier for electrons is the second layer's conduction edge less the first's, and that for holes is the first's valence edge less the second's. Of the four methods, the last is the result, and the only one that the check against measurements speaks of. The substrate only sets the lattice in the plane. Strain is positive under tension, against a lattice that in an alloy is interpolated linearly between calculated ones.", "barriers_from_the_first_layer_into_the_second_eV": {"r²SCAN": {"electrons": -1.505, "holes": 0.202}, "HSE06": {"electrons": -1.56, "holes": 0.179}, "dielectric-dependent hybrid": {"electrons": -1.529, "holes": 0.273}, "that hybrid with spin–orbit coupling": {"electrons": -0.876, "holes": 0.266}}, "calculated_alignment": "staggered (type II)", "layers": [{"material": "La₀.₅Bi₀.₅Ga₀.₅In₀.₅O₃", "is_an_ordered_model_of_an_alloy": true, "strains_along_the_cell_vectors_in_the_plane_percent": [-1.49, -1.49], "principal_strains_in_the_plane_percent": [-1.49, -1.49], "strain_along_the_growth_percent": 2.06, "mean_bonds_A": {"In–O": 2.155, "Ga–O": 1.995}, "mean_B_O_B_angles_degrees": {"in the plane": 147.1, "across the plane": 149.5}, "electronic_permittivity_r2scan": 5.25, "share_of_exact_exchange": 0.191, "orbitals_of_the_edges_r2scan": {"valence": {"O 2p": 0.839, "La 5d": 0.011, "Bi 6s": 0.128}, "conduction": {"O 2s": 0.077, "O 2p": 0.135, "In 5p": 0.032, "Ga 4p": 0.019, "La 5d": 0.053, "La 4f": 0.07, "Bi 6p": 0.608}}, "gap_eV": {"r²SCAN": 3.665, "HSE06": 4.399, "dielectric-dependent hybrid": 4.673, "that hybrid with spin–orbit coupling": 4.011}, "structure_before_relaxing_A": {"symbols": ["O", "O", "O", "O", "O", "O", "O", "O", "O", "O", "O", "O", "In", "Ga", "Ga", "In", "La", "Bi", "La", "Bi"], "cell": [[5.572, 0.0, 0.0], [0.0, 5.572, 0.0], [0.0, 0.0, 8.071136]], "positions": [[1.2537, 1.5323, -0.201773], [4.0397, 1.2537, 0.201773], [1.5323, 4.3183, -0.201773], [4.3183, 4.0397, 0.201773], [0.278607, 0.0, 2.017784], [2.507393, 2.786, 2.017784], [1.2537, 1.5323, 4.237341], [4.0397, 1.2537, 3.833795], [1.5323, 4.3183, 4.237341], [4.3183, 4.0397, 3.833795], [-0.278607, 0.0, 6.053352], [3.064607, 2.786, 6.053352], [0.0, 0.0, 0.0], [2.786, 2.786, 0.0], [0.0, 0.0, 4.035568], [2.786, 2.786, 4.035568], [2.786, 0.0, 2.017784], [0.0, 2.786, 2.017784], [2.786, 0.0, 6.053352], [0.0, 2.786, 6.053352]]}, "structure_after_relaxing_A": {"symbols": ["O", "O", "O", "O", "O", "O", "O", "O", "O", "O", "O", "O", "In", "Ga", "Ga", "In", "La", "Bi", "La", "Bi"], "cell": [[5.572, 0.0, 0.0], [0.0, 5.572, 0.0], [-0.052266, -0.028913, 8.163456]], "positions": [[1.139577, 1.686545, 7.676863], [3.798393, 1.157755, 0.349619], [1.721341, 4.385332, 7.813837], [4.380157, 3.856542, 0.486593], [0.468669, 0.162006, 2.120985], [2.183086, 2.88517, 1.967748], [1.001802, 1.616304, 4.525859], [3.90985, 1.027642, 3.744967], [1.609884, 4.515445, 4.418489], [4.517932, 3.926783, 3.637597], [5.051065, -0.190919, 6.042472], [3.336648, 2.657917, 6.195708], [0.0, -0.0, -0.0], [2.786, 2.786, 0.0], [-0.026133, -0.014457, 4.081728], [2.759867, 2.771543, 4.081728], [2.824912, -0.22526, 2.031381], [-0.069545, 2.565931, 2.063612], [2.694822, 0.196347, 6.132075], [0.017279, 2.977156, 6.099844]]}}, {"material": "Sr₀.₅Pb₀.₅SnO₃", "is_an_ordered_model_of_an_alloy": true, "strains_along_the_cell_vectors_in_the_plane_percent": [-2.94, -2.94], "principal_strains_in_the_plane_percent": [-2.94, -2.94], "strain_along_the_growth_percent": 3.36, "mean_bonds_A": {"Sn–O": 2.047}, "mean_B_O_B_angles_degrees": {"in the plane": 154.6, "across the plane": 172.7}, "electronic_permittivity_r2scan": 4.72, "share_of_exact_exchange": 0.212, "orbitals_of_the_edges_r2scan": {"valence": {"O 2s": 0.007, "O 2p": 0.7, "Sn 5p": 0.011, "Pb 6s": 0.277}, "conduction": {"O 2s": 0.171, "O 2p": 0.206, "Sn 5s": 0.571, "Sr 5s": 0.017, "Pb 6s": 0.032}}, "gap_eV": {"r²SCAN": 2.361, "HSE06": 3.018, "dielectric-dependent hybrid": 3.416, "that hybrid with spin–orbit coupling": 3.401}, "structure_before_relaxing_A": {"symbols": ["O", "O", "O", "O", "O", "O", "O", "O", "O", "O", "O", "O", "Sn", "Sn", "Sn", "Sn", "Sr", "Pb", "Sr", "Pb"], "cell": [[5.572, 0.0, 0.0], [0.0, 5.572, 0.0], [0.0, 0.0, 8.265867]], "positions": [[1.2537, 1.5323, -0.206647], [4.0397, 1.2537, 0.206647], [1.5323, 4.3183, -0.206647], [4.3183, 4.0397, 0.206647], [0.2786, 0.0, 2.066467], [2.5074, 2.786, 2.066467], [1.5323, 1.2537, 4.33958], [4.3183, 1.5323, 3.926287], [1.2537, 4.0397, 4.33958], [4.0397, 4.3183, 3.926287], [-0.2786, 0.0, 6.1994], [3.0646, 2.786, 6.1994], [0.0, 0.0, 0.0], [2.786, 2.786, 0.0], [0.0, 0.0, 4.132933], [2.786, 2.786, 4.132933], [2.786, 0.0, 2.066467], [0.0, 2.786, 2.066467], [2.786, 0.0, 6.1994], [0.0, 2.786, 6.1994]]}, "structure_after_relaxing_A": {"symbols": ["O", "O", "O", "O", "O", "O", "O", "O", "O", "O", "O", "O", "Sn", "Sn", "Sn", "Sn", "Sr", "Pb", "Sr", "Pb"], "cell": [[5.572, 0.0, 0.0], [0.0, 5.572, 0.0], [0.0, -0.046063, 8.391661]], "positions": [[1.096926, 1.643548, 8.318017], [3.854034, 1.069315, 0.062971], [1.717966, 4.456622, 8.32869], [4.475074, 3.882389, 0.073644], [0.110208, -0.011516, 2.097915], [2.626735, 2.774484, 2.097915], [1.717966, 1.046283, 4.258801], [4.475074, 1.66658, 4.122187], [1.096926, 3.859357, 4.269474], [3.854034, 4.479654, 4.13286], [5.461792, -0.034547, 6.293746], [2.945265, 2.751453, 6.293746], [0.0, -0.0, -0.0], [2.786, 2.786, -0.0], [0.0, -0.023032, 4.195831], [2.786, 2.762968, 4.195831], [2.781685, -0.011516, 2.097915], [0.065849, 2.774484, 2.097915], [2.790315, -0.034547, 6.293746], [-0.065849, 2.751453, 6.293746]]}}], "superlattice": {"thicknesses_A": {"La₀.₅Bi₀.₅Ga₀.₅In₀.₅O₃": 22.4, "Sr₀.₅Pb₀.₅SnO₃": 27.3}, "atoms_held": [1, 3, 6, 8, 11, 14, 17, 20, 23, 26, 29, 31, 34, 36, 39, 42, 45, 48, 51, 53, 56, 59, 63, 66, 70, 73, 76, 79, 82, 85, 89, 92, 95, 98, 102, 105, 108, 111, 115, 118], "structure_before_relaxing_A": {"symbols": ["O", "O", "O", "O", "O", "O", "O", "O", "O", "O", "O", "O", "O", "O", "O", "O", "O", "O", "O", "O", "O", "O", "O", "O", "O", "O", "O", "O", "O", "O", "O", "O", "O", "In", "In", "In", "Ga", "Ga", "Ga", "Ga", "Ga", "In", "In", "In", "La", "La", "La", "Bi", "Bi", "Bi", "La", "La", "Bi", "Bi", "Bi", "O", "O", "O", "O", "O", "O", "O", "O", "O", "O", "O", "O", "O", "O", "O", "O", "O", "O", "O", "O", "O", "O", "O", "O", "O", "O", "O", "O", "O", "O", "O", "O", "O", "O", "O", "O", "O", "O", "O", "Sn", "Sn", "Sn", "Sn", "Sn", "Sn", "Sn", "Sn", "Sn", "Sn", "Sn", "Sn", "Sn", "Sr", "Sr", "Sr", "Pb", "Pb", "Pb", "Sr", "Sr", "Sr", "Sr", "Pb", "Pb", "Pb"], "cell": [[5.572, 0.0, 0.0], [0.0, 5.572, 0.0], [-0.143732, -0.229216, 49.722402]], "positions": [[1.048112, 1.486243, 49.235809], [1.139577, 1.686545, 7.676863], [1.087311, 1.657632, 15.840319], [3.746127, 1.128842, 8.513075], [3.693861, 1.099929, 16.676531], [1.629875, 4.18503, 49.372783], [1.721341, 4.385332, 7.813837], [1.669075, 4.356419, 15.977293], [4.327891, 3.827629, 8.650049], [4.275625, 3.798716, 16.813505], [0.468669, 0.162006, 2.120985], [0.416403, 0.133093, 10.284441], [0.364137, 0.10418, 18.447897], [2.183086, 2.88517, 1.967748], [2.13082, 2.856257, 10.131204], [2.078554, 2.827344, 18.29466], [1.001802, 1.616304, 4.525859], [0.949536, 1.587391, 12.689315], [0.89727, 1.558478, 20.852771], [3.90985, 1.027642, 3.744967], [3.857584, 0.998729, 11.908423], [3.805318, 0.969816, 20.071879], [1.609884, 4.515445, 4.418489], [1.557618, 4.486532, 12.581945], [1.505352, 4.457619, 20.745401], [4.517932, 3.926783, 3.637597], [4.465666, 3.89787, 11.801053], [4.4134, 3.868957, 19.964509], [5.051065, 5.381081, 6.042472], [4.998799, 5.352168, 14.205928], [3.336648, 2.657917, 6.195708], [3.284382, 2.629004, 14.359164], [3.232116, 2.600091, 22.52262], [0.0, 0.0, -0.0], [5.519734, -0.028913, 8.163456], [5.467468, -0.057826, 16.326912], [2.733734, 2.757087, 8.163456], [2.681468, 2.728174, 16.326912], [5.545867, -0.014457, 4.081728], [5.493601, -0.04337, 12.245184], [5.441335, -0.072283, 20.40864], [2.759867, 2.771543, 4.081728], [2.707601, 2.74263, 12.245184], [2.655335, 2.713717, 20.40864], [2.824912, 5.34674, 2.031381], [2.772646, 5.317827, 10.194837], [2.72038, 5.288914, 18.358293], [5.502455, 2.565931, 2.063612], [5.450189, 2.537018, 10.227068], [5.397923, 2.508105, 18.390524], [2.694822, 0.196347, 6.132075], [2.642556, 0.167434, 14.295531], [0.017279, 2.977156, 6.099844], [-0.034987, 2.948243, 14.2633], [5.484747, 2.91933, 22.426756], [0.953194, 1.598585, 24.473775], [0.953194, 1.552522, 32.865436], [0.953194, 1.506459, 41.257097], [3.710302, 0.978289, 24.61039], [3.710302, 0.932226, 33.002051], [3.710302, 0.886163, 41.393712], [3.854034, 1.069315, 0.062971], [1.574234, 4.411659, 24.484448], [1.574234, 4.365596, 32.876109], [1.574234, 4.319533, 41.26777], [4.331342, 3.791363, 24.621063], [4.331342, 3.7453, 33.012724], [4.331342, 3.699237, 41.404385], [4.475074, 3.882389, 0.073644], [-0.033523, -0.102542, 26.645334], [-0.033523, -0.148605, 35.036995], [-0.033524, -0.194668, 43.428656], [2.483004, 2.683458, 26.645334], [2.483004, 2.637395, 35.036995], [2.483004, 2.591332, 43.428656], [1.574234, 0.955257, 28.80622], [1.574234, 0.909194, 37.197881], [1.574234, 0.863131, 45.589542], [4.331342, 1.575554, 28.669606], [4.331342, 1.529491, 37.061267], [4.331342, 1.483428, 45.452928], [0.953195, 3.768331, 28.816893], [0.953194, 3.722268, 37.208554], [0.953194, 3.676205, 45.600215], [3.710302, 4.388628, 28.680279], [3.710302, 4.342565, 37.07194], [3.710302, 4.296502, 45.463601], [5.318061, -0.07951, 22.449504], [5.318061, -0.125573, 30.841165], [5.318061, -0.171636, 39.232826], [5.318061, -0.217699, 47.624487], [2.801534, 2.660427, 30.841165], [2.801534, 2.614364, 39.232826], [2.801533, 2.568301, 47.624487], [5.428269, -0.091026, 24.547419], [5.428268, -0.137089, 32.93908], [5.428269, -0.183152, 41.330741], [2.642268, 2.694974, 24.547419], [2.642268, 2.648911, 32.93908], [2.642268, 2.602848, 41.330741], [2.786, 2.786, -0.0], [5.428269, -0.114058, 28.74325], [5.428269, -0.160121, 37.134911], [5.428269, -0.206184, 45.526572], [2.642268, 2.671942, 28.74325], [2.642268, 2.625879, 37.134911], [2.642268, 2.579816, 45.526572], [2.637954, -0.102542, 26.645334], [2.637954, -0.148605, 35.036995], [2.637954, -0.194668, 43.428656], [5.494118, 2.683458, 26.645334], [-0.077882, 2.637395, 35.036995], [-0.077882, 2.591332, 43.428656], [2.646583, -0.07951, 22.449504], [2.646583, -0.125573, 30.841165], [2.646583, -0.171636, 39.232826], [2.646583, -0.217699, 47.624487], [5.36242, 2.660427, 30.841165], [5.36242, 2.614364, 39.232826], [5.36242, 2.568301, 47.624487]]}, "structure_after_relaxing_A": {"symbols": ["O", "O", "O", "O", "O", "O", "O", "O", "O", "O", "O", "O", "O", "O", "O", "O", "O", "O", "O", "O", "O", "O", "O", "O", "O", "O", "O", "O", "O", "O", "O", "O", "O", "In", "In", "In", "Ga", "Ga", "Ga", "Ga", "Ga", "In", "In", "In", "La", "La", "La", "Bi", "Bi", "Bi", "La", "La", "Bi", "Bi", "Bi", "O", "O", "O", "O", "O", "O", "O", "O", "O", "O", "O", "O", "O", "O", "O", "O", "O", "O", "O", "O", "O", "O", "O", "O", "O", "O", "O", "O", "O", "O", "O", "O", "O", "O", "O", "O", "O", "O", "O", "Sn", "Sn", "Sn", "Sn", "Sn", "Sn", "Sn", "Sn", "Sn", "Sn", "Sn", "Sn", "Sn", "Sr", "Sr", "Sr", "Pb", "Pb", "Pb", "Sr", "Sr", "Sr", "Sr", "Pb", "Pb", "Pb"], "cell": [[5.572, 0.0, 0.0], [0.0, 5.572, 0.0], [-0.143732, -0.229216, 49.722402]], "positions": [[0.796448, 1.578969, 49.621861], [1.139577, 1.686545, 7.676863], [1.06843, 1.662887, 15.857095], [3.746127, 1.128842, 8.513075], [3.671933, 1.094372, 16.671454], [1.657315, 4.303792, 49.495949], [1.721341, 4.385332, 7.813837], [1.64947, 4.35682, 15.977049], [4.327891, 3.827629, 8.650049], [4.228397, 3.825959, 16.852226], [0.410512, 0.178618, 2.14858], [0.416403, 0.133093, 10.284441], [0.317189, 0.137402, 18.426715], [2.218908, 2.851641, 2.039707], [2.13082, 2.856257, 10.131204], [2.084798, 2.807823, 18.292824], [0.993199, 1.621169, 4.510825], [0.949536, 1.587391, 12.689315], [0.807828, 1.636048, 20.677509], [3.892608, 1.028335, 3.791297], [3.857584, 0.998729, 11.908423], [3.794616, 0.959676, 20.088717], [1.603084, 4.520933, 4.424944], [1.557618, 4.486532, 12.581945], [1.465444, 4.455492, 20.684744], [4.483309, 3.950971, 3.68984], [4.465666, 3.89787, 11.801053], [4.442969, 3.838881, 20.202105], [5.054224, 5.386617, 6.064593], [4.998799, 5.352168, 14.205928], [3.338557, 2.656972, 6.227433], [3.284382, 2.629004, 14.359164], [3.139639, 2.715266, 22.507383], [-0.019061, -0.083235, -0.045093], [5.519734, -0.028913, 8.163456], [5.441649, -0.070204, 16.31203], [2.733734, 2.757087, 8.163456], [2.685681, 2.734217, 16.326694], [5.519736, -0.036485, 4.113791], [5.493601, -0.04337, 12.245184], [5.461184, -0.033212, 20.409884], [2.779322, 2.781486, 4.140623], [2.707601, 2.74263, 12.245184], [2.612671, 2.701376, 20.403918], [2.820516, 5.342783, 2.09789], [2.772646, 5.317827, 10.194837], [2.706067, 5.290572, 18.353102], [5.569832, 2.443309, 2.06592], [5.450189, 2.537018, 10.227068], [5.442848, 2.44268, 18.45549], [2.693409, 0.194362, 6.143377], [2.642556, 0.167434, 14.295531], [0.015266, 2.977948, 6.098289], [-0.034987, 2.948243, 14.2633], [5.366491, 3.081148, 22.263607], [1.027549, 1.609906, 24.208897], [0.953194, 1.552522, 32.865436], [0.955083, 1.501372, 41.263927], [3.755971, 1.037075, 24.742459], [3.710302, 0.932226, 33.002051], [3.71414, 0.89388, 41.404747], [3.777039, 1.089448, 0.293634], [1.584186, 4.429801, 24.39853], [1.574234, 4.365596, 32.876109], [1.570528, 4.321568, 41.230329], [4.354435, 3.85513, 24.774468], [4.331342, 3.7453, 33.012724], [4.330449, 3.698023, 41.370846], [4.355168, 3.851866, 0.466402], [0.096644, -0.004379, 26.642458], [-0.033523, -0.148605, 35.036995], [-0.026806, -0.303867, 43.40372], [2.429457, 2.686599, 26.645167], [2.483004, 2.637395, 35.036995], [2.458816, 2.65457, 43.398976], [1.599437, 0.964066, 28.861065], [1.574234, 0.909194, 37.197881], [1.537078, 0.887057, 45.523889], [4.340078, 1.577124, 28.650639], [4.331342, 1.529491, 37.061267], [4.298036, 1.4748, 45.311741], [0.974171, 3.782238, 28.831206], [0.953194, 3.722268, 37.208554], [0.973232, 3.705791, 45.666001], [3.752196, 4.380904, 28.635721], [3.710302, 4.342565, 37.07194], [3.692642, 4.288052, 45.439034], [5.119983, -0.235571, 22.470085], [5.309133, -0.155455, 30.83979], [5.318061, -0.171636, 39.232826], [5.204346, -0.001662, 47.532136], [2.83002, 2.689677, 30.840238], [2.801534, 2.614364, 39.232826], [2.841713, 2.441716, 47.603683], [5.447891, -0.026646, 24.545403], [5.428268, -0.137089, 32.93908], [5.426248, -0.182267, 41.316552], [2.686552, 2.739151, 24.560899], [2.642268, 2.648911, 32.93908], [2.637546, 2.608294, 41.318215], [2.709275, 2.759646, -0.042859], [5.458486, -0.098122, 28.737859], [5.428269, -0.160121, 37.134911], [5.402971, -0.212351, 45.485163], [2.653799, 2.678899, 28.741132], [2.642268, 2.625879, 37.134911], [2.630717, 2.579797, 45.486216], [2.666963, -0.104481, 26.647925], [2.637954, -0.148605, 35.036995], [2.625669, -0.186671, 43.408573], [5.498149, 2.67901, 26.651108], [-0.077882, 2.637395, 35.036995], [-0.086657, 2.641723, 43.389222], [2.604614, 0.122826, 22.457265], [2.66693, -0.134001, 30.844619], [2.646583, -0.171636, 39.232826], [2.617916, -0.21463, 47.528837], [5.371244, 2.68784, 30.838677], [5.36242, 2.614364, 39.232826], [5.338958, 2.430945, 47.578252]]}}, "run_times": ["r²SCAN relaxation of a strained layer in the DFT code, 4 runs (20 atoms): 43 to 120 s each on 16 vCPUs (AMD EPYC, Intel Xeon).", "r²SCAN bands and permittivity of a strained layer in the DFT code, 2 runs (20 atoms): 58 to 144 s each on 16 vCPUs (AMD EPYC).", "r²SCAN, HSE06, dielectric-dependent hybrid and spin–orbit levels of a strained layer in the DFT code, 2 runs (20 atoms): 105 to 125 s each on 16 vCPUs (AMD EPYC).", "r²SCAN relaxation of the superlattice (120 atoms): 179 s on 16 vCPUs (AMD EPYC)."]}